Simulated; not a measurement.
{"formula": "C13H14F3NO3", "space_group": "P2_1", "property": "band gap", "method": {"name": "HSE06, without phonons or spin–orbit coupling, but for the values that name the coupling", "program": "dft", "known_error": "In our tests on crystals of molecules or rare-gas atoms, HSE06's gap was 2 to 4.6 eV narrower than our G₀W₀'s and 3.8 narrower than one measured band gap, though 0.3 above one edge of absorption."}, "notes": ["Coordinates of k are in the reciprocal axes of the conventional cell."], "values": {"band_gap_eV": 4.84, "gap_type": "direct", "valence_top_at": "zone-boundary point k = (0.5, 0, 0)", "conduction_bottom_at": "zone-boundary point k = (0.5, 0, 0)", "least_direct_gap_eV": 4.84, "band_gap_with_spin_orbit_eV": 4.84}, "structure": {"cell": {"a": 7.852, "b": 6.255, "c": 13.234, "beta": 102.84}, "sites": [["C", "2a", 0.0159, 0, 0.3495], ["C", "2a", 0.028, 0.838, 0.8992], ["C", "2a", 0.0804, 0.6915, 0.8208], ["C", "2a", 0.077, 0.1415, 0.2696], ["C", "2a", 0.157, 0.9657, 0.4455], ["C", "2a", 0.2016, 0.1292, 0.5184], ["C", "2a", 0.2279, 0.0422, 0.2315], ["C", "2a", 0.2476, 0.7725, 0.4633], ["C", "2a", 0.3156, 0.4337, 0.8582], ["C", "2a", 0.3317, 0.0995, 0.6075], ["C", "2a", 0.3776, 0.7416, 0.5524], ["C", "2a", 0.3883, 0.2327, 0.9207], ["C", "2a", 0.4192, 0.9048, 0.6251], ["H", "2a", 0.0263, 0.345, 0.6858], ["H", "2a", 0.0651, 0.6088, 0.0842], ["H", "2a", 0.0979, 0.5748, 0.6298], ["H", "2a", 0.1035, 0.4294, 0.9255], ["H", "2a", 0.1185, 0.2957, 0.3061], ["H", "2a", 0.133, 0.2808, 0.5051], ["H", "2a", 0.1795, 0.7736, 0.7887], ["H", "2a", 0.191, 0.889, 0.1934], ["H", "2a", 0.2155, 0.6446, 0.4067], ["H", "2a", 0.2754, 0.1451, 0.1772], ["H", "2a", 0.3381, 0.0118, 0.2959], ["H", "2a", 0.3651, 0.2288, 0.663], ["H", "2a", 0.4458, 0.5897, 0.5644], ["H", "2a", 0.4814, 0.3799, 0.3047], ["O", "2a", 0.0461, 0.7971, 0.9916], ["O", "2a", 0.0422, 0.5181, 0.1413], ["O", "2a", 0.3988, 0.5106, 0.7999], ["N", "2a", 0.1616, 0.5025, 0.8733], ["F", "2a", 0.3057, 0.1869, 0.9968], ["F", "2a", 0.3726, 0.0619, 0.8577], ["F", "2a", 0.4419, 0.7566, 0.0363]], "relaxed_in": "r²SCAN+rVV10", "starting_structure": "a measured one from the Crystallography Open Database"}, "ground_state": {"method": "r²SCAN+rVV10", "program": "dft", "energy_above_hull_meV_per_atom": 222, "band_gap_eV": 3.97, "magnetic_order": "none"}, "notes_on_the_results": {"notes": ["The valence bands are as high at the zone-boundary point k = (0.5, 0, −0.5), to within 0.01 eV.", "Spin–orbit coupling doesn't change the gap in r²SCAN on this structure, and so is taken not to change HSE06's.", "The remaining notes are on the crystal's structure and ground state.", "Its volume ends 5% smaller than in the measured structure from which it began. The calculation leaves out thermal and zero-point expansion."]}, "run_times": {"this_property": ["HSE06 single point with band energies (68 atoms, 8 k-points, bands at 4 k-points): 24 s on 16 vCPUs (AMD EPYC).", "r²SCAN single point, 2 runs (68 atoms): 7 s (18 k-points) and 16 s (60 k-points) on 16 vCPUs (AMD EPYC).", "r²SCAN single point with band energies, 2 runs (68 atoms, 18 k-points): 42 s (bands at 22 k-points) and 68 s (bands at 55 k-points) on 16 vCPUs (Intel Xeon).", "r²SCAN+SOC single point with band energies (68 atoms, 18 k-points, with a search for the band edges over many further k-points): 3.1 min on 16 vCPUs (Intel Xeon).", "Together these used 91 vCPU-minutes.", "Of these, the runs added for a study of the band edges with spin–orbit coupling (methods run: r²SCAN, r²SCAN+SOC) used 85 vCPU-minutes.", "A calculation may also rest on runs that weren't added for it."]}}